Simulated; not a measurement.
{"formula": "K2Na3P3O10", "space_group": "C2/c", "property": "refractive index and optical absorption", "method": {"name": "r²SCAN by independent particles, moved to HSE06's gap, without excitons, local fields, phonons or spin–orbit coupling", "program": "dft", "known_error": "In our tests on 54 crystals with direct gaps over 1.2 eV, it missed the refractive index measured below the gap by 3% on average, while Abbe numbers were about a quarter too high, and absorption near the edge was often only half the measured."}, "notes": ["The onsets share the error of HSE06's gap. In our tests on 19 crystals other than halides to which it gave over 6 eV, HSE06 missed the measured gap, mostly an edge of absorption, by 0.65 eV on average, and was usually too narrow.", "The remaining notes are on the crystal's structure and ground state.", "The gap in r²SCAN is typically 20 to 30% too narrow, by our tests."], "structure": {"cell": {"a": 9.813, "b": 5.587, "c": 18.608, "beta": 96.16}, "sites": [["K", "8f", 0.0946, 0.2235, 0.5774], ["Na", "4c", 0.25, 0.25, 0], ["Na", "8f", 0.2193, 0.1885, 0.8297], ["P", "4e", 0, 0.4044, 0.25], ["P", "8f", 0.0677, 0.2743, 0.399], ["O", "8f", 0.0457, 0.211, 0.3116], ["O", "8f", 0.0749, 0.2817, 0.0768], ["O", "8f", 0.1218, 0.4562, 0.7308], ["O", "8f", 0.1429, 0.4888, 0.9054], ["O", "8f", 0.1516, 0.062, 0.4288]], "relaxed_in": "r²SCAN", "starting_structure": "a measured one from the Crystallography Open Database"}, "values": {"refractive_index_at_long_wavelengths": 1.52, "electronic_permittivity": 2.3, "refractive_index_at_589_nm": 1.53, "refractive_index_at_589_nm_by_polarisation": {"nearly perpendicular to the ab plane": 1.51, "along b": 1.53, "at 7° from a": 1.53}, "birefringence_at_long_wavelengths": 0.019, "birefringence_at_589_nm": 0.02, "abbe_number": 80, "onset_of_direct_absorption_at_1_per_μm_eV": 7.8, "onset_above_band_gap_eV": 1.49, "onset_of_direct_absorption_at_10_per_μm_eV": 8.64, "direct_absorption_at_589_nm_per_μm": 0, "efficiency_of_an_ideal_solar_cell_0.5_μm_thick_by_direct_absorption_percent": 0.0}, "ground_state": {"method": "r²SCAN", "program": "dft", "energy_above_hull_meV_per_atom": 0, "magnetic_order": "none"}, "notes_on_the_results": {"notes": ["Every transition is moved up by 1.09 eV, which makes the least direct gap 6.31 eV, as in HSE06. That is also its band gap.", "The transition across r²SCAN's least direct gap, at Γ, is forbidden or nearly so: its Kane energy 2|p|²/m is under 0.01 eV. The first transition at that point whose mean Kane energy is 1 eV or more lies 1.52 eV higher.", "Direct absorption that is under 1 per μm, but can still matter in a thick piece, begins at the least direct gap of 6.31 eV.", "Some polarisation reaches 1 per μm at 7.35 eV, and at 7.99 eV all of them do, a spread of 0.64 eV. The first polarisation lies at 3° from a and the last along b, 90° apart.", "Up to 13 eV, the mean ε₂, smoothed, has a peak of 2.8 at 11.7 eV."]}, "run_times": {"this_property": ["HSE06 single point with band energies (36 atoms, 12 k-points, bands at 3 k-points): 37 s on 16 vCPUs (AMD EPYC).", "r²SCAN single point with independent-particle optics, 2 runs (36 atoms, 36 k-points): 16 s (1 k-point for the optics, 68 empty bands) and 5.9 min (108 empty bands) on 16 vCPUs (AMD EPYC).", "Together these used 1.8 vCPU-hours."]}}